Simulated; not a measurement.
{"formula": "RbAgNiF6", "space_group": "P312", "property": "effective masses", "method": {"name": "r²SCAN+U without spin–orbit coupling or phonons, as the bare bands' conductivity masses, averaged over each edge's carriers at 300 K", "program": "The DFT code and BoltzTraP2 26.3.1"}, "notes": ["A carrier's mass is the harmonic mean over directions.", "The distance to the next band is the least at one k-point, among the states within 0.1 eV of the edge.", "A density-of-states mass is that of one band with both spins which would hold as many carriers.", "The moments are held in their order, which a real crystal may have lost at 300 K. Another order, even of nearly the same energy, can halve or double a heavy mass.", "Values are capped at 50 mₑ. A heavier mass is only rough, and the interpolation's noise can make it far too light.", "These masses can depend strongly on the U, and with the same U two codes differed by a quarter in one of our tests. Real carriers in such a crystal may hop as small polarons, which are left out.", "Coordinates of k are in the reciprocal axes of the conventional cell.", "The remaining notes are on the crystal's structure and ground state.", "r²SCAN+U can choose the wrong magnetic order, or give one to a crystal that really has none."], "caution": "Some of these results are doubtful; see the notes after them.", "structure": {"cell": {"a": 5.451, "c": 6.084}, "sites": [["Rb", "1a", 0, 0, 0], ["Ag", "1d", "1/3", "2/3", 0.5], ["Ni", "1f", "2/3", "1/3", 0.5], ["F", "6l", 0.3766, 0.0118, 0.3189]], "relaxed_in": "r²SCAN+U (U = 2.4 eV on Ni)", "starting_structure": "a calculated one from the Alexandria database"}, "values": {"electron_mass_mₑ": 12, "electron_masses_by_direction_mₑ": {"in the ab plane": 8.4, "along c": "over 50"}, "electron_density_of_states_mass_mₑ": 9.8, "effective_density_of_conduction_states_at_300_K_per_cm3": 7.7e+20, "conduction_bottom_at": "near k = (0.33, 0.33, 0.09)", "distance_to_the_next_conduction_band_of_its_spin_eV": 0.1, "distance_to_the_conduction_bottom_of_the_other_spin_eV": 4.23, "hole_mass_mₑ": 41, "hole_masses_by_direction_mₑ": {"in the ab plane": 32, "along c": "over 50"}, "hole_density_of_states_mass_mₑ": 17, "effective_density_of_valence_states_at_300_K_per_cm3": 1.7e+21, "valence_top_at": "near k = (0.33, 0.33, 0.07)", "distance_to_the_next_valence_band_of_its_spin_eV": 0.0, "distance_to_the_valence_top_of_the_other_spin_eV": 0.17}, "ground_state": {"method": "r²SCAN+U", "program": "dft", "energy_above_hull_meV_per_atom": 71, "magnetic_order": "ferrimagnetic"}, "notes_on_the_results": {"notes": ["Electrons, whose edge lies at a point near k = (0.33, 0.33, 0.09): 8.41 mₑ in the ab plane and 110 along c, with a harmonic mean of 12.1. Their density-of-states mass, that of one band with both spins which would hold as many carriers as all their valleys do, is 9.82 mₑ. At the edge's own wavevector, the next band of its spin lies 0.26 eV higher. Among the states within 0.1 eV of the edge, that vertical distance falls to about 0.10 eV. The other spin's edge lies about 4.23 eV higher.", "Holes, whose edge lies at a point near k = (0.33, 0.33, 0.07): 31.9 mₑ in the ab plane and 91 along c, with a harmonic mean of 40.7. Their density-of-states mass, that of one band with both spins which would hold as many carriers as all their valleys do, is 16.6 mₑ. At the edge's own wavevector, the next band of its spin lies 0.10 eV lower. Among the states within 0.1 eV of the edge, that vertical distance falls to zero. The other spin's edge lies about 0.17 eV lower.", "The gap of these bands, 1.11 eV, is well under HSE06's, 2.04, but HSE06 can overstate the gaps of such compounds, so either may be the nearer.", "The remaining notes are on the crystal's structure and ground state.", "The crystal has moments on Ag, which has no U, and in our tests on such compounds the gap in r²SCAN+U was typically a third of HSE06's."], "on_the_method": {"known_error": "We have no test on magnets or on bands as narrow as its electrons' and holes', whose masses depend strongly on the functional and the U, and whose real carriers often hop as small polarons."}}, "run_times": {"this_property": ["r²SCAN+U single point with band energies, 4 runs (9 atoms, 294 k-points, spin-polarised): from 7 s (bands at 55 k-points) to 43 s (bands at 320 k-points) on 16 vCPUs, summing to 81 s.", "r²SCAN+U single point with band energies (9 atoms, 294 k-points, bands at 2 k-points, spin-polarised): 29 s on 4 vCPUs (Intel Xeon).", "BoltzTraP2, band interpolation and Boltzmann transport (9 atoms, 9 bands, 80 irreducible k-points): 5 s on 4 vCPUs (AMD EPYC).", "Together these used 24 vCPU-minutes."]}}